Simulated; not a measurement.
{"property": "hyperfine couplings of a paramagnetic defect, as ESR and ENDOR would see them", "host": "α-Al₂O₃", "formula": "Al2O3", "defect": "an interstitial Co", "symbol": "Co_i", "charge": 0, "spin_S": "1/2", "method": "Every coupling is calculated by DFT, and not measured, in the plane-wave PAW program VASP 6.6.1 (a patched build), with the tensors as in Szász, Hornos, Marsman and Gali (Phys. Rev. B 88, 075202). Each is under its method's name: the screened hybrid HSE06; DD-PBE0, an unscreened hybrid with a share of 1/ε∞ = 0.322 of exact exchange (with ε∞ from r²SCAN in our DFT code); the meta-GGA r²SCAN; or the GGA PBEsol. With less exact exchange a trapped carrier tends to spread further. The cell has 190 sites, on r²SCAN's lattice from our DFT code, with the Γ point alone, a cutoff of 400 eV and the PAW files Al_GW, Co_pv and O. The starting structure and the spin came from an earlier search over sites, shapes and spins, in r²SCAN and HSE06 in our DFT code. HSE06 relaxed it at that spin, aiming at forces under 0.05 eV/Å. Each method was then made self-consistent at that one structure and spin, from HSE06's orbitals. The contact term includes VASP's perturbative term for the core's polarisation at Co and O, which VASP finds with a GGA's potential in every method. It leaves out the frozen core's polarisation at Al. The calculation is scalar-relativistic, with no spin–orbit coupling, and so has no g shift and no orbital term. It has no vibrations either. Nuclear spins, moments and abundances are from EasySpin's table, after Stone (IAEA INDC(NDS)-0658 and 0650).", "lab_check": "For transition-metal guests' own nuclei, the method missed its check against 28 measured couplings: HSE06's median error in a coupling's size was 39%, with 8 within 30%. DD-PBE0's was 39%, r²SCAN's 51% and PBEsol's 48%. Even the 16 d³ and d⁵ ions of V to Fe, which have little orbital moment, were all too small in size in HSE06, by 30 to 57%. The 5 d⁷ and d⁸ ions of Co, Ni and Cu, whose orbital term is left out, were all too large, by 15 to 216%. For nuclei other than transition-metal guests' own, the method passed its check against 73 measured couplings of 45 centres: HSE06's median error in a coupling's size was 7%, with 65 within 30%. DD-PBE0's was 7%, r²SCAN's 10% and PBEsol's 19%. HSE06's median error in 16 measured quadrupole couplings' sizes was 8%, and 58 of 71 centres had the point group of their source's model. Signs weren't checked, and many of the measured values were read from abstracts or from others' tables. Another 8 measured centres have no finished calculation.", "known_error": "In tests in HSE06 on a few centres, the largest coupling of the atom with the most spin changed by up to 7% in a cell twice as large (5 centres, in SiC, AlN, Si₃N₄ and HfO₂), by up to 3% with a higher cutoff and finer grids (9 centres), and by under 1% when relaxed further (10). In the first two of those tests, weaker couplings changed by up to 11% and 6%. All of those were at the Γ point. For five more centres in smaller cells of InGaZnO₄, In₂O₃ and ZnO, three of them at a mean-value point, the higher cutoff and finer grids changed none by over 4%. In narrower gaps the spin reaches further, and the errors are larger: for Se⁺ in Si, in PBEsol, 512 sites on a mesh changed the nearest Si's coupling by about 20%, and a weaker one by over a factor of two. Each PAW file was tested on a few small radicals or free ions, against all-electron X2C in PySCF in the same functional, with the coupling's operator by our own code. Each isotope below has VASP's error in a for the worst test with s-like spin, and for the worst with pure p or d spin, whose a comes from polarisation alone, where there was such a test. Those errors are percentages of the all-electron HSE06 value, and a positive one lies on the side away from zero. With p or d spin, much of r²SCAN's and PBEsol's difference from HSE06 in a is this error in the core's treatment, so b and the atoms' spins compare the functionals more fairly. The field gradients weren't tested in that way. Quadrupole couplings of B, Zn, Ga, Ge and In may be somewhat off. Searching 47 defects again, with three times the random moves, found a state that was over 0.1 eV lower at 5 of their 154 stable charges (3%), all in oxides.", "definitions": "Couplings are for H = S·A·I, with the state's whole spin S, and include the sign of the isotope's magnetic moment. The isotropic part a is the contact term. The axial part b is half of the dipolar principal value of largest size, so an axial tensor has a + 2b along its axis and a − b across it. At g = 2, 28.0 MHz splits a line by 1 mT. Vzz is the electric field gradient's principal value of largest size, and η is |Vxx − Vyy|/|Vzz|. In the methods other than HSE06, b and Vzz are from the principal values whose axes lie nearest to HSE06's. An atom's spin is the net spin, in electrons, of all the space that is nearer to it than to any other atom, so a vacancy's is shared among its neighbours. The parts by angular momentum are those within its PAW sphere, which misses much of a diffuse orbital and can take in some of a neighbour's. Places are in Å from the defect's middle. They and the axes are in the Cartesian frame of the primitive cell below. A small v is a vacancy.", "notes": ["In the search this charge was never the lowest, at any Fermi level in the gap, so it would be seen only out of equilibrium, as after light or irradiation.", "Spin lies in the d shell of Co. Except in high-spin d⁵ and octahedral d³, the missing orbital term can change its couplings by up to a factor of three, or even their sign.", "The quadrupole coupling of Al may be somewhat too small, through its PAW file."], "structure_in_HSE06": {"in_words": "One Co lies between the sites, with 5 O at 1.91 to 2.37 Å and 3 Al at 2.07 to 2.38 Å.", "atoms_as_element_x_y_z_spin": ["Co 0.00 0.00 0.00 1.12", "O -1.21 -1.16 -0.92 0.00", "O 1.72 0.35 -0.88 0.01", "O 0.79 -1.07 1.55 -0.01", "Al -0.20 0.64 -1.96 -0.09", "O -1.76 0.54 1.26 0.02", "Al -0.09 0.46 2.27 0.00", "O 0.81 1.83 1.27 0.02", "Al -0.12 -2.37 -0.06 -0.02", "O -0.94 2.14 -0.97 -0.03", "Al 2.33 -0.94 0.48 0.00"]}, "spin_on_all_atoms_by_element": {"HSE06": {"Al": -0.11, "Co": 1.12, "O": 0.0}, "DD-PBE0": {"Al": -0.14, "Co": 1.16, "O": -0.03}, "r²SCAN": {"Al": -0.11, "Co": 1.09, "O": 0.02}, "PBEsol": {"Al": -0.05, "Co": 0.98, "O": 0.07}}, "isotopes": {"⁵⁹Co": {"I": "7/2", "γ/2π_MHz/T": 10.077, "Q_barn": 0.42, "natural_abundance_percent": 100.0, "tests_on_radicals": {"with pure d spin": {"all_electron_a_in_HSE06_MHz": -307, "VASP's_error_percent": {"HSE06": 6, "r²SCAN": 34, "PBEsol": 7}}}}, "²⁷Al": {"I": "5/2", "γ/2π_MHz/T": 11.103, "Q_barn": 0.1466, "natural_abundance_percent": 100.0, "tests_on_radicals": {"with s-like spin": {"all_electron_a_in_HSE06_MHz": 640, "VASP's_error_percent": {"HSE06": -1, "r²SCAN": -5, "PBEsol": 0}}, "with pure p spin": {"all_electron_a_in_HSE06_MHz": -118, "VASP's_error_percent": {"HSE06": 4, "r²SCAN": 11, "PBEsol": -4}}, "VASP's_error_in_b_in_HSE06_percent": 0}}, "¹⁷O": {"I": "5/2", "γ/2π_MHz/T": -5.774, "Q_barn": -0.0256, "natural_abundance_percent": 0.038, "tests_on_radicals": {"with s-like spin": {"all_electron_a_in_HSE06_MHz": -275, "VASP's_error_percent": {"HSE06": 3, "r²SCAN": 15, "PBEsol": 6}}, "with pure p spin": {"all_electron_a_in_HSE06_MHz": -58.8, "VASP's_error_percent": {"HSE06": 5, "r²SCAN": 69, "PBEsol": 19}}, "VASP's_error_in_b_in_HSE06_percent": 2}}}, "about_the_shells": "No symmetry was imposed on the runs. The approximate point group has those of the crystal's operations that keep the nearby atoms within 0.07 Å (0.2 Å in a flexible network, if its bonds match), and the main spins and their couplings within 15%, in HSE06 or on a mesh if one was run. Spins and tensors are averaged over it, since the supercell and its k-point often have less symmetry than the defect. Where they split like nuclei by more than that, the group found is too low. A shell is the nuclei of one element that lie about as far from the defect's middle and whose principal values match within about 5% of the largest, by symmetry or by chance. Its values are their mean, and its place, neighbours and axis are those of one of them. Only the defect's own atoms, those with the most spin and the most strongly coupled are given, and none that lies nearly as close to the defect's image in the next cell. The values are for one frozen structure, whose spin can be gathered on fewer atoms than ESR finds. A real centre that hops or tunnels between like distortions shows their average, and one on another of the host's sites may differ.", "approximate_point_group": "C1", "shells": [{"nucleus": "⁵⁹Co", "count": 1, "role": "the defect's own and the one with the most spin in HSE06", "place_Å": "0.00 0.00 0.00", "neighbours": "4 O at 1.91 to 2.24 Å and 1 Al at 2.07 Å", "spin_on_each_atom": {"HSE06": 1.116, "DD-PBE0": 1.163, "r²SCAN": 1.091, "PBEsol": 0.981}, "spin_in_its_sphere_in_HSE06": {"s": -0.018, "p": -0.009, "d": 1.129}, "isotropic_a_MHz": {"HSE06": -521, "DD-PBE0": -616, "r²SCAN": -483, "PBEsol": -300}, "core's_part_of_a_in_HSE06_MHz": -280, "axial_b_MHz": {"HSE06": -165, "DD-PBE0": -159, "r²SCAN": -159, "PBEsol": -173}, "principal_values_in_HSE06_MHz": [-850, -425, -288], "axis_of_b_in_HSE06": "-0.31 0.70 -0.65", "quadrupole_coupling_eQVzz/h_MHz": {"HSE06": -117, "DD-PBE0": -112, "r²SCAN": -117, "PBEsol": -128}, "η_in_HSE06": 0.37}, {"nucleus": "²⁷Al", "count": 1, "place_Å": "-0.20 0.64 -1.96", "from_the_nearest_atom_with_the_most_spin_Å": 2.07, "neighbours": "5 O at 1.81 to 2.22 Å and 1 Co at 2.07 Å", "spin_on_each_atom": {"HSE06": -0.088, "DD-PBE0": -0.11, "r²SCAN": -0.082, "PBEsol": -0.039}, "spin_in_its_sphere_in_HSE06": {"s": -0.039, "p": -0.03, "d": -0.006}, "isotropic_a_MHz": {"HSE06": -373, "DD-PBE0": -468, "r²SCAN": -339, "PBEsol": -169}, "axial_b_MHz": {"HSE06": -9.14, "DD-PBE0": -12.2, "r²SCAN": -8.43, "PBEsol": -2.58}, "principal_values_in_HSE06_MHz": [-391, -364, -364], "axis_of_b_in_HSE06": "0.01 -0.34 0.94", "quadrupole_coupling_eQVzz/h_MHz": {"HSE06": -18.6, "DD-PBE0": -19.1, "r²SCAN": -18.6, "PBEsol": -17.5}, "η_in_HSE06": 0.07}, {"nucleus": "¹⁷O", "count": 1, "place_Å": "-0.94 2.14 -0.97", "from_the_nearest_atom_with_the_most_spin_Å": 2.53, "neighbours": "4 Al at 1.84 to 1.94 Å", "spin_on_each_atom": {"HSE06": -0.031, "DD-PBE0": -0.038, "r²SCAN": -0.03, "PBEsol": -0.014}, "spin_in_its_sphere_in_HSE06": {"s": -0.005, "p": -0.018}, "isotropic_a_MHz": {"HSE06": 45.8, "DD-PBE0": 56.1, "r²SCAN": 46.7, "PBEsol": 22.3}, "core's_part_of_a_in_HSE06_MHz": -2.53, "axial_b_MHz": {"HSE06": 3.33, "DD-PBE0": 4.24, "r²SCAN": 3.2, "PBEsol": 1.23}, "principal_values_in_HSE06_MHz": [52.4, 42.6, 42.3], "axis_of_b_in_HSE06": "-0.33 0.94 0.01", "quadrupole_coupling_eQVzz/h_MHz": {"HSE06": 2.89, "DD-PBE0": 2.96, "r²SCAN": 2.78, "PBEsol": 2.59}, "η_in_HSE06": 0.68}, {"nucleus": "¹⁷O", "count": 1, "place_Å": "-1.76 0.54 1.26", "from_the_nearest_atom_with_the_most_spin_Å": 2.24, "neighbours": "4 Al at 1.89 to 2.00 Å and 1 Co at 2.24 Å", "spin_on_each_atom": {"HSE06": 0.022, "DD-PBE0": 0.021, "r²SCAN": 0.025, "PBEsol": 0.03}, "spin_in_its_sphere_in_HSE06": {"s": 0.003, "p": 0.014}, "isotropic_a_MHz": {"HSE06": -31.9, "DD-PBE0": -31.2, "r²SCAN": -36.0, "PBEsol": -35.8}, "core's_part_of_a_in_HSE06_MHz": 2.1, "axial_b_MHz": {"HSE06": -4.39, "DD-PBE0": -4.35, "r²SCAN": -4.85, "PBEsol": -5.16}, "principal_values_in_HSE06_MHz": [-40.7, -27.8, -27.2], "axis_of_b_in_HSE06": "0.73 -0.35 -0.59", "quadrupole_coupling_eQVzz/h_MHz": {"HSE06": 2.04, "DD-PBE0": 2.05, "r²SCAN": 1.97, "PBEsol": 1.94}, "η_in_HSE06": 0.3}, {"nucleus": "²⁷Al", "count": 1, "place_Å": "-0.12 -2.37 -0.06", "from_the_nearest_atom_with_the_most_spin_Å": 2.38, "neighbours": "5 O at 1.83 to 1.99 Å", "spin_on_each_atom": {"HSE06": -0.015, "DD-PBE0": -0.016, "r²SCAN": -0.018, "PBEsol": -0.012}, "spin_in_its_sphere_in_HSE06": {"s": -0.004, "p": -0.005, "d": -0.002}, "isotropic_a_MHz": {"HSE06": -34.2, "DD-PBE0": -34.6, "r²SCAN": -42.1, "PBEsol": -30.9}, "axial_b_MHz": {"HSE06": -0.66, "DD-PBE0": -0.66, "r²SCAN": -0.9, "PBEsol": -0.58}, "principal_values_in_HSE06_MHz": [-35.5, -33.9, -33.1], "axis_of_b_in_HSE06": "0.60 0.64 0.48", "quadrupole_coupling_eQVzz/h_MHz": {"HSE06": 4.99, "DD-PBE0": 5.0, "r²SCAN": 4.96, "PBEsol": 4.92}, "η_in_HSE06": 0.33}, {"nucleus": "¹⁷O", "count": 1, "place_Å": "0.81 1.83 1.27", "from_the_nearest_atom_with_the_most_spin_Å": 2.37, "neighbours": "4 Al at 1.89 to 2.00 Å", "spin_on_each_atom": {"HSE06": 0.022, "DD-PBE0": 0.022, "r²SCAN": 0.025, "PBEsol": 0.028}, "spin_in_its_sphere_in_HSE06": {"s": 0.003, "p": 0.015}, "isotropic_a_MHz": {"HSE06": -25.4, "DD-PBE0": -25.3, "r²SCAN": -28.9, "PBEsol": -27.1}, "core's_part_of_a_in_HSE06_MHz": 2.35, "axial_b_MHz": {"HSE06": -4.13, "DD-PBE0": -4.14, "r²SCAN": -4.45, "PBEsol": -4.61}, "principal_values_in_HSE06_MHz": [-33.6, -21.4, -21.1], "axis_of_b_in_HSE06": "0.24 0.80 0.55", "quadrupole_coupling_eQVzz/h_MHz": {"HSE06": 1.69, "DD-PBE0": 1.72, "r²SCAN": 1.56, "PBEsol": 1.43}, "η_in_HSE06": 0.79}, {"nucleus": "²⁷Al", "count": 1, "place_Å": "-0.09 0.46 2.27", "from_the_nearest_atom_with_the_most_spin_Å": 2.31, "neighbours": "6 O at 1.89 to 1.95 Å", "spin_on_each_atom": {"HSE06": -0.004, "DD-PBE0": -0.005, "r²SCAN": -0.004, "PBEsol": -0.003}, "spin_in_its_sphere_in_HSE06": {"s": -0.001, "p": -0.002, "d": -0.001}, "isotropic_a_MHz": {"HSE06": -13.6, "DD-PBE0": -14.0, "r²SCAN": -13.0, "PBEsol": -13.0}, "axial_b_MHz": {"HSE06": 1.25, "DD-PBE0": 1.28, "r²SCAN": 1.24, "PBEsol": 1.15}, "principal_values_in_HSE06_MHz": [-14.9, -14.8, -11.1], "axis_of_b_in_HSE06": "-0.07 0.22 0.97", "quadrupole_coupling_eQVzz/h_MHz": {"HSE06": -3.83, "DD-PBE0": -3.7, "r²SCAN": -4.15, "PBEsol": -4.36}, "η_in_HSE06": 0.63}, {"nucleus": "¹⁷O", "count": 1, "place_Å": "1.72 0.35 -0.88", "from_the_nearest_atom_with_the_most_spin_Å": 1.97, "neighbours": "4 Al at 1.82 to 2.22 Å and 1 Co at 1.97 Å", "spin_on_each_atom": {"HSE06": 0.007, "DD-PBE0": 0.002, "r²SCAN": 0.013, "PBEsol": 0.024}, "spin_in_its_sphere_in_HSE06": {"p": 0.004}, "isotropic_a_MHz": {"HSE06": -0.66, "DD-PBE0": 3.37, "r²SCAN": -0.73, "PBEsol": -9.21}, "core's_part_of_a_in_HSE06_MHz": 0.88, "axial_b_MHz": {"HSE06": -4.46, "DD-PBE0": -4.49, "r²SCAN": -5.03, "PBEsol": -5.44}, "principal_values_in_HSE06_MHz": [-9.58, 6.28, 1.31], "axis_of_b_in_HSE06": "0.72 0.56 -0.41", "quadrupole_coupling_eQVzz/h_MHz": {"HSE06": 0.95, "DD-PBE0": 0.93, "r²SCAN": 0.96, "PBEsol": 1.1}, "η_in_HSE06": 0.41}], "agreement_between_methods": {"about": "Each is against HSE06. The overlap is 1 − Σ|s − s′|/Σ(|s| + |s′|) over all atoms, and is 1 where their spins are the same. The counts and the mean are over the shells above that have a principal value of 5 MHz or more in HSE06, and the mean is of the changes' sizes, in the principal value whose axis lies nearest to that of HSE06's largest.", "DD-PBE0": {"overlap_of_the_atoms'_spins": 0.97, "shells_with_the_same_sign_of_a": "7 of 8", "same_strongest_shell": true, "mean_change_in_the_largest_principal_value_percent": 13}, "r²SCAN": {"overlap_of_the_atoms'_spins": 0.98, "shells_with_the_same_sign_of_a": "8 of 8", "same_strongest_shell": true, "mean_change_in_the_largest_principal_value_percent": 10}, "PBEsol": {"overlap_of_the_atoms'_spins": 0.89, "shells_with_the_same_sign_of_a": "8 of 8", "same_strongest_shell": true, "mean_change_in_the_largest_principal_value_percent": 35}}, "host_crystal": {"space_group": "R-3c", "primitive_cell_Å": ["-4.7596 0.0000 0.0000", "2.3798 -4.1219 0.0000", "-2.3798 1.3740 4.3321"], "supercell_matrix": [[-2, -3, -1], [0, 2, -1], [3, 0, -1]], "nearest_image_Å": 12.7}, "run_times": ["a rough start in PBEsol or PBEsol+U, an HSE06 relaxation, and the couplings in HSE06 and then in the three other methods, in VASP (191 atoms): 9,478 s on 16 vCPUs (AMD EPYC)."]}